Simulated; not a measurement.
{"material": "PtPb₄ on 6H-SiC(000-1)", "family": "contacts to silicon carbide", "design": {"semiconductor": "6H-SiC", "face": "(000-1)", "contact": "PtPb4"}, "name": "PtPb₄ on 6H-SiC(000-1)", "semiconductor": "6H-SiC", "semiconductor_face": "(000-1)", "contact": "PtPb4", "contact_structure": "relaxed from COD 1539051", "contact_space_group": "P4/nbm", "spin": "none, so any magnetic order is left out", "terminating_element": null, "segregated_element": null, "method": "Periodic cells of alternating semiconductor and contact, each with two interfaces and its own orientation of the contact, which takes the strain. The learned potential PET-MAD chose each cell's endings and arrangement. Our DFT code then relaxed all but the semiconductor's middle in r²SCAN (PAW, 480 eV). A barrier joins r²SCAN's Fermi level to the bulk's HSE06 band edges through the electrostatic potential in that middle, with spin–orbit coupling in the valence edge. It is the named face's, and the interface energy is the mean of that face's and the opposite one's. The interface energy is against the bulk semiconductor and the strained contact, whose strain energy is the learned potential's, at the chemical potentials given, which are in the middle of any range that is left free, and against the pure element for any added atoms. That with no reservoir has each cell at the potentials that favour it least, of those that the two crystals allow. A relaxation has settled once its forces are under 0.12 eV/Å and the next step promises under 0.03 eV, or once they are under 0.35 eV/Å and two steps have gained under 0.03 eV.", "check_against_measurements": {"summary": "This method failed its comparison with measurements on such contacts. Against 8 published barriers of cleanly laid or reacted contacts on bare 6H-SiC, it was 0.39 eV off (root mean square), and 0.18 eV too high on average. Seven more, on oxygen-covered 3C-SiC, were 0.71 eV too low. Over all 15, the difference between two contacts was 0.51 eV off, which is worse than the 0.41 eV of predicting none, and had the right sign in only 12 of 23 pairs that differ by 0.2 eV or more. Most compounds, and interface energies, are unchecked. The calculated gaps are 0.11 to 0.14 eV under the measured ones in Hara's thesis (Kyoto University). So these values are this method's, and aren't known to be a real contact's.", "properties": {}}, "notes": ["with one cell, the barrier is that of the arrangement found, and another search could give a different one", "on this polar face the barrier is rough, as the potential's slope in the semiconductor's middle is followed in a straight line to the face", "every interface is clean and at 0 K; the search lets the outer 3 to 4 Å of each crystal mix, which for a reactive metal can take up most or all of the contact, as that may be only 11 Å thick", "the search is short and can miss the lowest arrangement, and the barriers have no image lowering or band bending", "the k-mesh is shifted to leave out the zone's centre, so states at a band's very edge aren't sampled; a negative barrier means that the Fermi level lies in the band, and its size is rough", "VASP supplied the band edges' small steps from the k-mesh to the true extrema, and the spin–orbit shift", "the search could add or remove outer atoms, so the element that meets the contact needn't be the one that usually ends this face"], "electron_barrier_eV": 1.22, "hole_barrier_eV": 1.69, "hse06_band_gap_eV": 2.91, "interface_energy_J_per_m2": 1.46, "interface_energy_with_no_reservoir_J_per_m2": 2.07, "values_are": "means over the cells", "cells_without_a_result": 0, "barrier_standard_error_eV": 0.27, "barrier_standard_error_is": "from the 0.27 eV by which such a contact's cells usually scatter", "chemical_potentials_against_the_elements_eV": {"Si": -0.36, "C": -0.36, "Pt": -0.42, "Pb": -0.1}, "cells": [{"contact_face": "(111)", "contact_strains_percent": [3.5, -3.2], "area_angstrom2": 73.8, "formula": "C81Pb25Pt12Si90", "electron_barrier_eV": 1.22, "hole_barrier_eV": 1.69, "interface_energy_J_per_m2": 1.46, "rough_electron_barrier_at_the_opposite_face_eV": 1.25, "k_mesh": [4, 4, 1], "largest_force_eV_per_angstrom": 0.043, "relaxation_settled": true, "thickest_mixed_layer_angstrom": 0.0, "contact_atoms": 37, "contact_atoms_over_3.6_angstrom_from_the_semiconductors": 20, "structure_from_the_learned_potential": {"lattice_angstrom": [[9.23, 0.0, 0.0], [4.615, 7.993, 0.0], [1.252, 2.675, 38.357]], "species": ["Pb", "Pb", "Pb", "Pb", "Pb", "Pb", "Pb", "Pb", "Pt", "Pt", "Pt", "Pt", "Si", "Si", "Si", "Si", "Si", "Si", "Si", "Si", "Si", "C", "C", "C", "C", "C", "C", "C", "C", "C", "Si", "Si", "Si", "Si", "Si", "Si", "Si", "Si", "Si", "C", "C", "C", "C", "C", "C", "C", "C", "C", "Si", "Si", "Si", "Si", "Si", "Si", "Si", "Si", "Si", "C", "C", "C", "C", "C", "C", "C", "C", "C", "Si", "Si", "Si", "Si", "Si", "Si", "Si", "Si", "Si", "C", "C", "C", "C", "C", "C", "C", "C", "C", "Si", "Si", "Si", "Si", "Si", "Si", "Si", "Si", "Si", "C", "C", "C", "C", "C", "C", "C", "C", "C", "Si", "Si", "Si", "Si", "Si", "Si", "Si", "Si", "Si", "C", "C", "C", "C", "C", "C", "C", "C", "C", "Si", "Si", "Si", "Si", "Si", "Si", "Si", "Si", "Si", "C", "C", "C", "C", "C", "C", "C", "C", "C", "Si", "Si", "Si", "Si", "Si", "Si", "Si", "Si", "Si", "C", "C", "C", "C", "C", "C", "C", "C", "C", "Si", "Si", "Si", "Si", "Si", "Si", "Si", "Si", "Si", "C", "C", "C", "C", "C", "C", "C", "C", "C", "Si", "Si", "Si", "Si", "Si", "Si", "Si", "Si", "Si", "Pt", "Pt", "Pt", "Pt", "Pb", "Pb", "Pb", "Pb", "Pb", "Pb", "Pb", "Pb", "Pt", "Pt", "Pb", "Pb", "Pb", "Pb", "Pb", "Pb", "Pb", "Pb", "Pt", "Pt", "Pb"], "cartesian_positions_angstrom": [[9.51, 1.228, -15.786], [6.882, 6.162, -15.565], [11.784, 5.932, -15.255], [9.321, 4.377, -13.548], [5.116, 3.987, -13.505], [6.601, 1.274, -13.144], [4.802, 7.135, -13.243], [3.038, 1.053, -13.06], [9.36, 1.771, -12.907], [9.694, 6.988, -12.573], [7.122, 5.854, -12.48], [12.04, 5.474, -12.257], [9.248, 1.776, -10.552], [7.647, 4.561, -10.481], [4.48, 4.492, -10.447], [6.147, 1.778, -10.426], [10.824, 4.502, -10.396], [6.219, 7.024, -10.389], [3.088, 1.752, -10.371], [9.27, 7.106, -10.322], [12.284, 7.01, -10.341], [9.214, 3.59, -9.913], [6.113, 3.593, -9.889], [7.701, 0.865, -9.856], [1.533, 0.855, -9.821], [4.634, 0.903, -9.737], [3.053, 3.518, -9.729], [4.64, 6.218, -9.726], [7.738, 6.241, -9.642], [10.763, 6.216, -9.616], [9.224, 3.567, -7.95], [6.139, 3.569, -7.935], [7.694, 0.882, -7.922], [1.533, 0.88, -7.905], [4.623, 0.897, -7.851], [3.072, 3.545, -7.853], [4.624, 6.214, -7.844], [7.706, 6.222, -7.799], [10.77, 6.216, -7.78], [7.686, 2.671, -7.323], [10.747, 2.661, -7.283], [9.227, 0.003, -7.262], [4.623, 2.674, -7.256], [6.158, 5.323, -7.242], [6.164, 0.015, -7.232], [3.075, 0.018, -7.234], [3.088, 5.32, -7.224], [9.233, 5.31, -7.217], [-0.001, 0.005, -5.358], [1.528, 2.663, -5.368], [3.083, 5.325, -5.337], [3.076, 0.009, -5.343], [4.62, 2.67, -5.354], [6.154, 5.324, -5.347], [6.16, 0.01, -5.342], [7.69, 2.668, -5.386], [9.23, 5.318, -5.335], [7.696, 0.898, -4.727], [9.224, 3.544, -4.724], [10.77, 6.219, -4.717], [1.535, 0.891, -4.723], [3.073, 3.546, -4.724], [4.619, 6.221, -4.719], [4.617, 0.893, -4.719], [6.158, 3.55, -4.725], [7.691, 6.219, -4.719], [7.692, 0.888, -2.831], [9.23, 3.553, -2.831], [10.768, 6.217, -2.831], [1.538, 0.888, -2.831], [3.077, 3.553, -2.831], [4.615, 6.217, -2.831], [4.615, 0.888, -2.831], [6.153, 3.553, -2.831], [7.692, 6.217, -2.831], [6.153, 1.776, -2.204], [7.692, 4.441, -2.204], [9.23, 7.105, -2.204], [9.23, 1.776, -2.204], [10.768, 4.441, -2.204], [12.307, 7.105, -2.204], [3.077, 1.776, -2.204], [4.615, 4.441, -2.204], [6.153, 7.105, -2.204], [6.153, 1.776, -0.317], [7.692, 4.441, -0.317], [9.23, 7.105, -0.317], [9.23, 1.776, -0.317], [10.768, 4.441, -0.317], [12.307, 7.105, -0.317], [3.077, 1.776, -0.317], [4.615, 4.441, -0.317], [6.153, 7.105, -0.317], [0.0, 0.0, 0.307], [1.538, 2.664, 0.307], [3.077, 5.329, 0.307], [3.077, 0.0, 0.307], [4.615, 2.664, 0.307], [6.153, 5.329, 0.307], [6.153, 0.0, 0.307], [7.692, 2.664, 0.307], [9.23, 5.329, 0.307], [0.0, 0.0, 2.2], [1.538, 2.664, 2.2], [3.077, 5.329, 2.2], [3.077, 0.0, 2.2], [4.615, 2.664, 2.2], [6.153, 5.329, 2.2], [6.153, 0.0, 2.2], [7.692, 2.664, 2.2], [9.23, 5.329, 2.2], [6.153, 1.776, 2.831], [7.692, 4.441, 2.831], [9.23, 7.105, 2.831], [9.23, 1.776, 2.831], [10.768, 4.441, 2.831], [12.307, 7.105, 2.831], [3.077, 1.776, 2.831], [4.615, 4.441, 2.831], [6.153, 7.105, 2.831], [6.156, 1.772, 4.714], [7.694, 4.435, 4.718], [9.231, 7.102, 4.716], [9.23, 1.775, 4.718], [10.765, 4.438, 4.721], [12.307, 7.103, 4.719], [3.076, 1.778, 4.718], [4.614, 4.437, 4.722], [6.153, 7.103, 4.719], [7.693, 0.887, 5.348], [9.23, 3.546, 5.36], [10.769, 6.214, 5.348], [1.538, 0.891, 5.344], [3.07, 3.554, 5.357], [4.613, 6.213, 5.351], [4.616, 0.887, 5.336], [6.157, 3.546, 5.342], [7.693, 6.211, 5.341], [4.615, 0.889, 7.216], [6.158, 3.542, 7.225], [7.693, 6.205, 7.224], [1.54, 0.893, 7.229], [10.771, 6.216, 7.235], [7.695, 0.885, 7.236], [4.613, 6.21, 7.24], [3.063, 3.56, 7.25], [9.229, 3.541, 7.255], [4.609, 2.672, 7.835], [7.692, 7.988, 7.824], [6.152, 5.31, 7.848], [6.151, 0.001, 7.853], [0.011, -0.001, 7.851], [9.239, 5.322, 7.857], [7.688, 2.653, 7.893], [12.299, 5.336, 7.9], [1.536, 2.658, 7.909], [4.602, 2.683, 9.709], [7.7, 7.987, 9.702], [6.15, 5.298, 9.736], [6.148, 0.007, 9.744], [0.029, -0.007, 9.738], [9.234, 5.328, 9.746], [7.69, 2.633, 9.806], [12.297, 5.354, 9.818], [1.536, 2.656, 9.832], [4.598, 0.91, 10.311], [7.686, 6.213, 10.297], [4.645, 6.22, 10.365], [3.078, 3.568, 10.416], [6.139, 3.526, 10.416], [7.711, 0.834, 10.389], [10.73, 6.248, 10.435], [1.577, 0.858, 10.421], [9.213, 3.562, 10.43], [4.457, 1.271, 12.148], [7.563, 6.002, 12.155], [4.922, 6.512, 12.216], [7.787, 0.374, 12.248], [3.165, 3.359, 12.304], [5.934, 3.23, 12.308], [8.963, 3.894, 12.286], [1.876, 0.456, 12.304], [10.698, 6.549, 12.346], [8.726, 7.468, 13.567], [7.729, 2.344, 13.534], [10.833, 4.531, 13.615], [4.637, 4.691, 13.616], [1.027, 1.741, 14.543], [6.019, 0.908, 15.152], [12.372, 6.309, 15.353], [8.141, 5.021, 15.187], [5.186, 3.946, 16.437], [10.742, 3.834, 16.924], [3.174, 0.256, 16.516], [8.34, 0.432, 17.716], [3.465, 5.562, 18.173], [5.582, 1.47, 17.892], [10.025, 6.655, 18.495], [6.12, 6.373, 18.964], [7.713, 3.507, 18.719], [3.725, 3.0, 19.444], [1.064, 1.415, 20.326], [3.339, 6.089, 20.98], [6.155, 1.113, 20.706], [8.524, 5.854, 21.312], [8.229, 2.999, 21.459], [5.984, 7.01, 21.911], [5.766, 4.14, 22.348]]}, "structure_relaxed_in_r2scan": {"lattice_angstrom": [[9.23, 0.0, 0.0], [4.615, 7.993, 0.0], [1.485, 2.713, 38.239]], "species": ["Pb", "Pb", "Pb", "Pb", "Pb", "Pb", "Pb", "Pb", "Pt", "Pt", "Pt", "Pt", "Si", "Si", "Si", "Si", "Si", "Si", "Si", "Si", "Si", "C", "C", "C", "C", "C", "C", "C", "C", "C", "Si", "Si", "Si", "Si", "Si", "Si", "Si", "Si", "Si", "C", "C", "C", "C", "C", "C", "C", "C", "C", "Si", "Si", "Si", "Si", "Si", "Si", "Si", "Si", "Si", "C", "C", "C", "C", "C", "C", "C", "C", "C", "Si", "Si", "Si", "Si", "Si", "Si", "Si", "Si", "Si", "C", "C", "C", "C", "C", "C", "C", "C", "C", "Si", "Si", "Si", "Si", "Si", "Si", "Si", "Si", "Si", "C", "C", "C", "C", "C", "C", "C", "C", "C", "Si", "Si", "Si", "Si", "Si", "Si", "Si", "Si", "Si", "C", "C", "C", "C", "C", "C", "C", "C", "C", "Si", "Si", "Si", "Si", "Si", "Si", "Si", "Si", "Si", "C", "C", "C", "C", "C", "C", "C", "C", "C", "Si", "Si", "Si", "Si", "Si", "Si", "Si", "Si", "Si", "C", "C", "C", "C", "C", "C", "C", "C", "C", "Si", "Si", "Si", "Si", "Si", "Si", "Si", "Si", "Si", "C", "C", "C", "C", "C", "C", "C", "C", "C", "Si", "Si", "Si", "Si", "Si", "Si", "Si", "Si", "Si", "Pt", "Pt", "Pt", "Pt", "Pb", "Pb", "Pb", "Pb", "Pb", "Pb", "Pb", "Pb", "Pt", "Pt", "Pb", "Pb", "Pb", "Pb", "Pb", "Pb", "Pb", "Pb", "Pt", "Pt", "Pb"], "cartesian_positions_angstrom": [[9.359, 1.196, -15.744], [6.721, 6.141, -15.599], [11.737, 6.009, -15.215], [9.228, 4.361, -13.594], [5.096, 3.984, -13.481], [6.543, 1.259, -13.092], [4.798, 7.149, -13.153], [3.03, 1.038, -13.037], [9.328, 1.788, -12.911], [9.662, 6.963, -12.601], [7.124, 5.845, -12.487], [12.001, 5.455, -12.264], [9.254, 1.781, -10.551], [7.66, 4.559, -10.469], [4.51, 4.47, -10.43], [6.171, 1.772, -10.419], [10.816, 4.5, -10.402], [6.221, 7.027, -10.381], [3.089, 1.741, -10.367], [9.275, 7.114, -10.332], [12.295, 7.01, -10.339], [9.22, 3.587, -9.895], [6.128, 3.588, -9.872], [7.72, 0.856, -9.842], [1.532, 0.854, -9.815], [4.643, 0.903, -9.738], [3.055, 3.514, -9.741], [4.645, 6.207, -9.731], [7.75, 6.246, -9.646], [10.764, 6.222, -9.63], [9.228, 3.567, -7.945], [6.146, 3.566, -7.926], [7.704, 0.875, -7.917], [1.537, 0.876, -7.904], [4.629, 0.897, -7.856], [3.072, 3.539, -7.859], [4.632, 6.212, -7.845], [7.714, 6.227, -7.804], [10.771, 6.218, -7.789], [7.692, 2.666, -7.312], [10.75, 2.658, -7.277], [9.234, -0.002, -7.251], [4.625, 2.674, -7.252], [6.166, 5.323, -7.237], [6.168, 0.012, -7.228], [3.081, 0.018, -7.229], [3.09, 5.318, -7.227], [9.237, 5.313, -7.213], [0.002, 0.002, -5.356], [1.53, 2.662, -5.367], [3.085, 5.324, -5.34], [3.077, 0.009, -5.343], [4.622, 2.669, -5.355], [6.157, 5.324, -5.346], [6.161, 0.008, -5.343], [7.693, 2.665, -5.382], [9.233, 5.319, -5.336], [7.698, 0.894, -4.723], [9.228, 3.546, -4.722], [10.773, 6.218, -4.715], [1.537, 0.891, -4.719], [3.075, 3.546, -4.723], [4.62, 6.218, -4.716], [4.618, 0.893, -4.717], [6.16, 3.55, -4.723], [7.694, 6.219, -4.716], [7.692, 0.888, -2.831], [9.23, 3.553, -2.831], [10.768, 6.217, -2.831], [1.538, 0.888, -2.831], [3.077, 3.553, -2.831], [4.615, 6.217, -2.831], [4.615, 0.888, -2.831], [6.153, 3.553, -2.831], [7.692, 6.217, -2.831], [6.153, 1.776, -2.204], [7.692, 4.441, -2.204], [9.23, 7.105, -2.204], [9.23, 1.776, -2.204], [10.768, 4.441, -2.204], [12.307, 7.105, -2.204], [3.077, 1.776, -2.204], [4.615, 4.441, -2.204], [6.153, 7.105, -2.204], [6.153, 1.776, -0.317], [7.692, 4.441, -0.317], [9.23, 7.105, -0.317], [9.23, 1.776, -0.317], [10.768, 4.441, -0.317], [12.307, 7.105, -0.317], [3.077, 1.776, -0.317], [4.615, 4.441, -0.317], [6.153, 7.105, -0.317], [0.0, 0.0, 0.307], [1.538, 2.664, 0.307], [3.077, 5.329, 0.307], [3.077, 0.0, 0.307], [4.615, 2.664, 0.307], [6.153, 5.329, 0.307], [6.153, 0.0, 0.307], [7.692, 2.664, 0.307], [9.23, 5.329, 0.307], [0.0, 0.0, 2.2], [1.538, 2.664, 2.2], [3.077, 5.329, 2.2], [3.077, 0.0, 2.2], [4.615, 2.664, 2.2], [6.153, 5.329, 2.2], [6.153, 0.0, 2.2], [7.692, 2.664, 2.2], [9.23, 5.329, 2.2], [6.153, 1.776, 2.831], [7.692, 4.441, 2.831], [9.23, 7.105, 2.831], [9.23, 1.776, 2.831], [10.768, 4.441, 2.831], [12.307, 7.105, 2.831], [3.077, 1.776, 2.831], [4.615, 4.441, 2.831], [6.153, 7.105, 2.831], [6.152, 1.774, 4.715], [7.689, 4.436, 4.718], [9.228, 7.102, 4.719], [9.224, 1.778, 4.717], [10.763, 4.44, 4.723], [12.304, 7.103, 4.722], [3.072, 1.779, 4.718], [4.611, 4.437, 4.722], [6.149, 7.104, 4.721], [7.688, 0.888, 5.345], [9.224, 3.549, 5.357], [10.767, 6.214, 5.353], [1.532, 0.894, 5.339], [3.068, 3.555, 5.356], [4.61, 6.211, 5.353], [4.612, 0.888, 5.335], [6.152, 3.546, 5.347], [7.687, 6.21, 5.342], [4.608, 0.886, 7.216], [6.15, 3.541, 7.235], [7.685, 6.206, 7.228], [1.529, 0.897, 7.223], [10.767, 6.214, 7.244], [7.686, 0.888, 7.234], [4.61, 6.207, 7.245], [3.061, 3.562, 7.25], [9.219, 3.55, 7.252], [4.6, 2.664, 7.842], [7.678, 7.99, 7.812], [6.15, 5.307, 7.864], [6.145, -0.0, 7.849], [-0.0, -0.003, 7.838], [9.228, 5.329, 7.866], [7.682, 2.656, 7.894], [12.3, 5.334, 7.906], [1.525, 2.67, 7.891], [4.592, 2.654, 9.719], [7.68, 7.99, 9.682], [6.146, 5.292, 9.763], [6.143, 0.003, 9.74], [0.01, -0.004, 9.716], [9.22, 5.342, 9.759], [7.672, 2.635, 9.814], [12.306, 5.347, 9.831], [1.513, 2.682, 9.806], [4.584, 0.876, 10.314], [7.676, 6.231, 10.328], [4.652, 6.233, 10.384], [3.072, 3.549, 10.421], [6.112, 3.505, 10.439], [7.706, 0.837, 10.386], [10.741, 6.245, 10.424], [1.54, 0.89, 10.355], [9.189, 3.577, 10.436], [4.356, 1.094, 12.183], [7.56, 6.152, 12.215], [4.947, 6.563, 12.243], [7.831, 0.397, 12.247], [3.153, 3.364, 12.308], [5.858, 3.17, 12.327], [8.919, 3.89, 12.292], [1.89, 0.64, 12.204], [10.801, 6.539, 12.314], [9.025, 7.282, 13.696], [7.686, 2.358, 13.55], [10.802, 4.512, 13.582], [4.614, 4.712, 13.604], [0.957, 1.681, 14.532], [6.059, 0.935, 15.236], [12.306, 6.273, 15.372], [8.293, 4.983, 15.316], [5.21, 3.975, 16.404], [10.867, 3.7, 16.931], [3.179, 0.207, 16.481], [8.344, 0.426, 17.706], [3.418, 5.591, 18.187], [5.598, 1.502, 17.914], [9.95, 6.635, 18.349], [6.141, 6.311, 18.902], [7.738, 3.541, 18.626], [3.879, 3.103, 19.508], [1.173, 1.482, 20.259], [3.333, 6.24, 20.915], [6.255, 1.105, 20.681], [8.62, 5.929, 21.178], [8.313, 3.082, 21.39], [6.01, 7.033, 21.814], [5.814, 4.19, 22.22]]}}], "notes_on_the_results": {"notes": ["the search could add or remove atoms at the chemical potentials given, as if from a reservoir, and the interface energy includes what that gained; had the two crystals been their only source, with pure elements left over, the same cells would give 2.07 J/m², or less if those elements reacted in turn"]}, "run_times": ["structure search with the learned potential PET-MAD (208 atoms): 1,043 s on 16 vCPUs (AMD EPYC).", "r²SCAN relaxation in our DFT code (208 atoms): 240 s on 16 vCPUs (AMD EPYC).", "r²SCAN single point in our DFT code (208 atoms): 882 s on 16 vCPUs (AMD EPYC)."]}